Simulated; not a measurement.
{"formula": "Sc2Fe2CP2", "space_group": "C2/m", "property": "plasma frequency and Fermi velocity", "method": {"name": "r²SCAN", "program": "The DFT code and BoltzTraP2 26.3.1", "known_error": "In our tests on 28 metals, its plasma frequencies missed the measured ones by 13% in the median and were mostly too high, most of all in the magnets Fe and FeSn, at 1.7 and 2.6 times the measured."}, "notes": ["BoltzTraP2 interpolated the bands from 595 irreducible k-points. The sums over the Fermi surface are at 300 K, without spin–orbit coupling. The plasma frequency is Drude's, unscreened. All electrons are taken to have one mean free path λ, which isn't calculated. Correlations that make electrons heavier are left out.", "These are the figures of the magnetic order that is given, and can change much with that order.", "The remaining notes are on the crystal's structure and ground state.", "r²SCAN puts the magnetic metals Cr, Fe and Co too low in energy beside many of their compounds, so one that has been made can seem unstable, most of all where that element is among its competing phases."], "caution": "The crystal's structure or ground state is in some doubt; see the notes after the results.", "values": {"plasma_frequency_eV": 2.53, "rms_fermi_velocity_1e5_m_per_s": 2.6, "resistivity_times_mean_free_path_1e-16_ohm_m2": 21.6, "lowest_plasma_frequency_eV": 2.06, "highest_plasma_frequency_eV": 2.92, "resistivity_times_mean_free_path_along_best_axis_1e-16_ohm_m2": 17.4, "resistivity_times_mean_free_path_along_worst_axis_1e-16_ohm_m2": 29.6}, "structure": {"cell": {"a": 10.121, "b": 3.657, "c": 6.255, "beta": 127.63}, "sites": [["Sc", "4i", 0.4363, 0, 0.7004], ["Fe", "4i", 0.2026, 0, 0.0921], ["C", "2a", 0, 0, 0], ["P", "4i", 0.1626, 0, 0.6973]], "relaxed_in": "r²SCAN", "starting_structure": "a calculated one from the Alexandria database"}, "ground_state": {"method": "r²SCAN", "program": "dft", "energy_above_hull_meV_per_atom": 137, "magnetic_order": "antiferromagnetic"}, "notes_on_the_results": {"notes": ["The plasma frequency is 2.92 eV at 5° from the normal to the bc plane, 2.54 along b and 2.06 at 5° from c, with a root mean square of 2.53. On their own k-mesh, these sums have 0.47 states per eV and atom at the Fermi level.", "The resistivity times λ is 17.4 × 10⁻¹⁶ Ω m² at 9° from the normal to the bc plane, 20.9 along b and 29.6 at 9° from c, with a harmonic mean of 21.6.", "The remaining notes are on the crystal's structure and ground state.", "DFT often gives a metal weak moments that the real one lacks, so this one's may not be real."]}, "run_times": {"this_property": ["r²SCAN single point with band energies, 3 runs (14 atoms, 576 k-points, spin-polarised): from 60 s (bands at 270 k-points) to 92 s (bands at 320 k-points) on 16 vCPUs, summing to 3.8 min.", "BoltzTraP2, band interpolation and Boltzmann transport, 2 runs (14 atoms, 12 bands): 5 s (270 irreducible k-points) and 6 s (595 irreducible k-points) on 4 vCPUs (AMD EPYC).", "Together these used 62 vCPU-minutes."]}}